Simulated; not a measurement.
{"material": "amorphous SiO₂/largely crystalline HfO₂ with an oxide layer of 75% Ca and 25% Mg", "family": "dipole layers between amorphous silica and largely crystalline hafnia", "design": {"dopant": "Ca", "codopant": "Mg", "share": 25}, "added_cations_1e14_per_cm2": {"Ca": 5.44, "Mg": 1.81}, "method": "Learned potentials made this structure. NEP89 quenched the two films, and PET-MAD relaxed them, and then, with every mass set to 25 u, melted the middle of the stack at 5000 K, held it at 3200 K for 4.5 ps, cooled it to 1400 K in 9 ps and then to 100 K, and relaxed it. r²SCAN at 500 eV (PAW, Γ point, dipole correction) then relaxed it for up to 12 steps, towards 0.12 eV/Å. Atoms tagged 0 stayed where the potentials put them, and those tagged 2 moved as one body. The undoped stacks' and crystalline oxides' values were calculated beforehand in the DFT code, with the same PAW files. A threshold shift is the vacuum step of a blank, which is the same stack with a layer of HfO₂, less this stack's.", "check_against_measurements": "This method missed its check: for six elements, differences between mean shifts were 0.32 V off, where 0.25 was allowed and predicting no change gives 0.44. That supports a large change's direction, and not its size. The other quantities are unchecked. No measured shift was compared for Ca.", "limits": "There is no silicon channel, gate metal or fixed charge, and the layer was put at the interface by hand. The potentials have no explicit long-range electrostatics. PET-MAD's energies favour large dipoles more than r²SCAN's do, so it probably exaggerates differences between layers. The slab's free faces can set its gap. The melt's height is fixed by an assumed volume for each oxide, which the added thickness mostly repeats.", "note": "This is one small glass. Its step scatters from glass to glass by 0.6 to 1.2 V, depending on the layer, so only the mean of many is a prediction. A state's shares are as the DFT code divides it among the atoms, and another division would give other shares.", "zero_of_the_shifts": "The blank only adds HfO₂ to HfO₂, which should shift nothing, yet its vacuum step lies 0.26 ± 0.05 V from that of the stack with no layer, for an unknown cause. So the zero of these shifts is unsure by about that much, and those from the blank were mostly more negative than the measured ones.", "threshold_shift_of_all_cells_V": {"mean": -0.756, "standard_error": 0.079, "cells": 127, "mean_from_the_stack_with_no_layer": -0.495}, "r2SCAN": {"vacuum_step_hafnia_less_silica_eV": -0.824, "slab_gap_eV": 4.042, "highest_filled_state_shares": {"Si": 0.02, "O": 0.94, "Hf": 0.02, "Ca": 0.01, "Mg": 0.0}, "lowest_empty_state_shares": {"Si": 0.02, "O": 0.47, "Hf": 0.43, "Ca": 0.02, "Mg": 0.06}, "threshold_shift_V": -1.093, "largest_force_left_eV_per_angstrom": 0.108, "dopants": {"Ca": {"effective_coordination_number": 5.18, "oxygen_bond_angstrom": 2.351, "share_of_its_oxygens_on_Si": 0.5, "share_of_its_oxygens_on_Hf": 0.58}, "Mg": {"effective_coordination_number": 4.45, "oxygen_bond_angstrom": 2.048, "share_of_its_oxygens_on_Si": 0.22, "share_of_its_oxygens_on_Hf": 0.78}}, "Si_O_Si_bridges": 41, "oxygens_on_one_Si": 14, "O_O_bonds": 0}, "structure_from_the_learned_potentials": {"cell_angstrom": [10.5, 10.5, 28.0], "elements": "Si Si O O Si O Si O O O O O Si O O O Si O O O O Si O O Si O O O O O Si O O O O O O Si O O Si O O O Si O O O O O O Si O Si O O O Si O Si Si O Si Si Si Si Si O Si O Si O O O O Hf O Hf O O Hf O O Hf Hf Hf O Hf Hf O Hf O O O O O O O O Hf Hf O O O Hf Hf O Hf O O O O O Hf O O Hf Hf O O O Hf O O O O O Hf O O O Hf Hf O O O O Hf Hf Hf O O O O O Ca Mg O Ca O Ca Mg Ca O Ca O O Ca O O", "tags": "1110110010101001010011110011100110001110111001110010000001111010000001102221222211111211211112222121222122122211211222111121112111222122112121211111111111111111", "positions_angstrom": [[7.514, 7.898, 15.277], [9.991, 5.362, 10.736], [9.785, 6.968, 10.0], [8.092, 8.083, 7.636], [0.18, 2.794, 8.962], [1.797, 3.962, 13.976], [3.524, 4.917, 7.661], [3.116, 3.634, 6.716], [7.774, 7.95, 16.909], [4.098, 6.416, 5.169], [5.538, 0.602, 15.589], [0.769, 2.7, 5.74], [8.807, 1.914, 13.687], [2.774, 8.664, 6.139], [2.64, 6.227, 7.302], [7.72, 1.787, 9.56], [5.498, 5.743, 5.801], [0.183, 4.234, 9.776], [1.29, 6.825, 5.213], [4.812, 10.078, 5.733], [2.037, 9.028, 10.298], [4.476, 4.475, 10.402], [8.437, 4.991, 11.07], [3.652, 0.464, 10.632], [6.309, 0.128, 5.927], [5.06, 5.32, 7.308], [2.547, 6.399, 13.222], [0.368, 5.495, 12.061], [3.415, 4.55, 9.192], [6.863, 2.955, 7.37], [2.055, 2.389, 6.696], [5.201, 1.896, 9.206], [4.062, 3.144, 11.209], [10.346, 6.828, 7.554], [1.585, 2.335, 8.254], [8.13, 5.674, 8.648], [8.519, 10.269, 11.092], [8.772, 1.307, 10.708], [0.267, 9.057, 13.018], [6.619, 6.899, 5.745], [9.903, 9.574, 14.269], [0.046, 9.096, 15.702], [6.659, 6.906, 10.388], [3.594, 10.123, 8.168], [2.75, 7.057, 5.908], [4.348, 5.902, 11.153], [6.059, 4.393, 9.966], [4.554, 8.464, 10.081], [6.418, 1.572, 5.168], [9.166, 7.465, 5.313], [10.223, 1.549, 9.906], [3.431, 10.082, 6.562], [10.021, 4.987, 5.803], [7.791, 7.989, 6.028], [2.642, 0.963, 6.198], [6.151, 4.342, 5.194], [6.517, 0.387, 7.512], [1.291, 5.437, 13.446], [5.872, 8.142, 15.328], [3.41, 9.627, 9.729], [4.718, 1.683, 10.763], [9.66, 3.036, 7.723], [7.275, 5.443, 10.018], [9.029, 7.041, 8.475], [10.364, 6.546, 5.943], [6.956, 3.012, 5.737], [6.589, 1.735, 8.398], [8.534, 3.008, 5.341], [9.867, 3.431, 6.148], [9.888, 0.748, 14.306], [5.207, 7.303, 11.032], [7.341, 9.453, 5.475], [6.074, 7.616, 22.826], [8.467, 9.364, 20.819], [3.267, 0.615, 22.773], [8.973, 5.048, 15.498], [5.746, 2.365, 21.015], [9.884, 0.612, 21.304], [6.074, 0.616, 22.826], [3.217, 9.366, 20.816], [1.243, 7.4, 16.206], [9.901, 2.805, 17.039], [4.534, 4.125, 19.096], [3.442, 5.736, 18.67], [0.664, 4.296, 17.735], [7.218, 9.364, 22.403], [10.162, 5.931, 17.032], [8.682, 2.251, 18.55], [4.632, 7.615, 21.299], [2.205, 5.735, 17.06], [2.97, 9.536, 18.766], [8.954, 3.362, 14.426], [9.015, 2.172, 12.071], [5.746, 5.864, 21.014], [3.216, 2.366, 20.817], [0.825, 0.612, 22.829], [3.216, 5.868, 20.817], [5.792, 1.38, 11.885], [8.515, 4.116, 22.778], [2.968, 2.867, 15.184], [1.97, 5.862, 22.404], [6.074, 4.116, 22.828], [0.495, 9.364, 21.016], [4.316, 9.451, 17.216], [7.219, 5.864, 22.404], [1.97, 2.363, 22.404], [2.493, 0.941, 15.095], [7.219, 2.364, 22.404], [0.824, 4.113, 22.832], [3.265, 4.115, 22.772], [6.519, 9.381, 18.597], [4.297, 7.63, 19.136], [8.466, 2.366, 20.82], [3.89, 10.001, 15.17], [2.022, 4.152, 19.151], [3.266, 7.616, 22.775], [9.882, 7.613, 21.304], [4.633, 4.116, 21.3], [4.459, 0.679, 19.187], [7.819, 4.893, 17.078], [4.901, 6.089, 17.15], [5.632, 7.929, 17.443], [0.494, 5.863, 21.017], [6.754, 2.434, 18.281], [4.767, 3.49, 14.654], [9.449, 7.689, 19.161], [0.494, 2.363, 21.019], [5.921, 0.742, 17.558], [4.338, 2.238, 17.083], [9.666, 4.112, 19.182], [0.826, 7.613, 22.829], [1.971, 9.362, 22.403], [9.882, 4.113, 21.305], [4.277, 10.059, 13.332], [8.516, 7.615, 22.779], [8.516, 0.614, 22.777], [8.048, 0.49, 17.349], [8.515, 9.375, 18.645], [4.634, 0.616, 21.301], [3.135, 2.375, 18.659], [5.745, 9.366, 21.013], [9.658, 0.546, 19.2], [8.466, 5.867, 20.819], [1.69, 8.323, 17.911], [8.316, 8.979, 14.327], [10.397, 9.123, 10.821], [5.664, 1.875, 13.85], [0.317, 6.024, 14.651], [5.796, 4.008, 17.002], [5.354, 7.79, 12.535], [2.583, 8.619, 12.623], [8.781, 5.902, 18.619], [0.536, 0.874, 16.534], [7.416, 1.21, 13.914], [4.553, 6.434, 14.216], [2.804, 8.2, 15.179], [7.788, 6.421, 14.675], [6.598, 9.875, 12.637], [1.942, 2.966, 16.885], [1.963, 0.697, 18.388]]}, "structure_after_r2SCAN": {"cell_angstrom": [10.5, 10.5, 28.0], "elements": "Si Si O O Si O Si O O O O O Si O O O Si O O O O Si O O Si O O O O O Si O O O O O O Si O O Si O O O Si O O O O O O Si O Si O O O Si O Si Si O Si Si Si Si Si O Si O Si O O O O Hf O Hf O O Hf O O Hf Hf Hf O Hf Hf O Hf O O O O O O O O Hf Hf O O O Hf Hf O Hf O O O O O Hf O O Hf Hf O O O Hf O O O O O Hf O O O Hf Hf O O O O Hf Hf Hf O O O O O Ca Mg O Ca O Ca Mg Ca O Ca O O Ca O O", "tags": "1110110010101001010011110011100110001110111001110010000001111010000001102221222211111211211112222121222122122211211222111121112111222122112121211111111111111111", "positions_angstrom": [[7.568, 8.306, 15.175], [9.995, 5.44, 10.723], [9.782, 7.036, 9.978], [8.092, 8.083, 7.636], [0.185, 2.819, 8.962], [1.813, 4.238, 13.929], [3.524, 4.917, 7.661], [3.116, 3.634, 6.716], [7.785, 8.394, 16.818], [4.098, 6.416, 5.169], [5.308, 1.329, 15.23], [0.769, 2.7, 5.74], [8.821, 2.301, 13.532], [2.774, 8.664, 6.139], [2.64, 6.227, 7.302], [7.727, 1.797, 9.53], [5.498, 5.743, 5.801], [0.143, 4.258, 9.787], [1.29, 6.825, 5.213], [4.812, 10.078, 5.733], [1.981, 9.153, 10.257], [4.458, 4.639, 10.426], [8.432, 5.146, 11.103], [3.544, 0.662, 10.576], [6.309, 0.128, 5.927], [5.06, 5.32, 7.308], [2.588, 6.652, 13.216], [0.445, 5.667, 11.983], [3.41, 4.615, 9.204], [6.863, 2.955, 7.37], [2.055, 2.389, 6.696], [5.2, 1.974, 9.19], [4.027, 3.302, 11.225], [10.346, 6.828, 7.554], [1.585, 2.335, 8.254], [8.13, 5.674, 8.648], [8.516, 10.419, 11.208], [8.781, 1.405, 10.688], [0.313, 9.39, 13.015], [6.619, 6.899, 5.745], [9.954, 10.015, 14.214], [0.063, 9.661, 15.705], [6.645, 7.028, 10.247], [3.594, 10.123, 8.168], [2.75, 7.057, 5.908], [4.343, 6.1, 11.106], [6.05, 4.489, 10.039], [4.546, 8.675, 10.213], [6.418, 1.572, 5.168], [9.166, 7.465, 5.313], [10.233, 1.548, 9.878], [3.431, 10.082, 6.562], [10.021, 4.987, 5.803], [7.791, 7.989, 6.028], [2.642, 0.963, 6.198], [6.151, 4.342, 5.194], [6.517, 0.387, 7.512], [1.327, 5.693, 13.395], [5.973, 8.747, 15.143], [3.372, 9.762, 9.75], [4.649, 1.835, 10.732], [9.66, 3.036, 7.723], [7.266, 5.541, 10.024], [9.029, 7.041, 8.475], [10.364, 6.546, 5.943], [6.956, 3.012, 5.737], [6.589, 1.735, 8.398], [8.534, 3.008, 5.341], [9.867, 3.431, 6.148], [9.927, 1.181, 14.159], [5.275, 7.465, 11.036], [7.341, 9.453, 5.475], [6.096, 8.375, 22.542], [8.488, 10.124, 20.535], [3.288, 1.374, 22.49], [9.013, 5.386, 15.371], [5.767, 3.125, 20.731], [9.905, 1.371, 21.02], [6.095, 1.375, 22.543], [3.239, 10.126, 20.533], [1.22, 7.902, 16.08], [9.853, 3.595, 16.652], [4.51, 4.892, 18.831], [3.381, 6.5, 18.379], [0.718, 4.934, 17.476], [7.24, 10.124, 22.12], [10.15, 6.572, 16.851], [8.602, 3.079, 18.233], [4.654, 8.375, 21.016], [2.243, 6.201, 16.697], [3.022, 10.153, 18.504], [8.927, 3.804, 14.146], [9.017, 2.446, 11.911], [5.767, 6.624, 20.73], [3.238, 3.126, 20.533], [0.846, 1.371, 22.546], [3.238, 6.628, 20.534], [5.74, 1.584, 11.856], [8.536, 4.875, 22.494], [3.135, 3.288, 15.091], [1.991, 6.622, 22.121], [6.095, 4.876, 22.544], [0.516, 10.123, 20.733], [4.349, 10.092, 16.929], [7.241, 6.624, 22.121], [1.991, 3.122, 22.121], [2.465, 1.432, 14.873], [7.24, 3.123, 22.121], [0.846, 4.872, 22.549], [3.286, 4.874, 22.489], [6.558, 10.127, 18.289], [4.436, 8.335, 18.904], [8.488, 3.126, 20.536], [3.812, 10.469, 14.889], [2.029, 4.85, 18.917], [3.288, 8.375, 22.492], [9.904, 8.372, 21.021], [4.655, 4.875, 21.016], [4.466, 1.358, 18.894], [7.872, 5.304, 17.012], [4.846, 6.793, 16.858], [5.681, 8.585, 17.238], [0.516, 6.622, 20.734], [6.659, 3.046, 18.081], [4.842, 4.182, 14.454], [9.528, 8.486, 18.885], [0.515, 3.123, 20.736], [5.912, 1.397, 17.218], [4.337, 2.959, 16.863], [9.719, 4.801, 18.918], [0.848, 8.372, 22.546], [1.992, 10.121, 22.12], [9.904, 4.872, 21.022], [4.202, 10.129, 13.1], [8.537, 8.375, 22.495], [8.537, 1.373, 22.493], [8.023, 1.232, 17.003], [8.55, 10.149, 18.385], [4.655, 1.376, 21.018], [3.112, 3.028, 18.431], [5.766, 10.125, 20.73], [9.638, 1.367, 18.877], [8.488, 6.626, 20.536], [1.977, 8.563, 17.839], [8.41, 9.372, 14.259], [10.344, 9.232, 10.821], [5.803, 2.548, 13.638], [0.304, 6.324, 14.531], [5.768, 4.723, 16.885], [5.606, 7.873, 12.527], [2.521, 8.781, 12.55], [8.817, 6.662, 18.365], [0.494, 1.573, 16.304], [7.439, 1.619, 13.827], [4.623, 6.705, 14.222], [2.71, 8.706, 15.028], [7.778, 6.803, 14.64], [6.53, 10.143, 12.721], [1.912, 3.458, 16.71], [1.974, 1.259, 18.138]]}, "run_times": ["melt and quench of 2 cells with the learned potential PET-MAD, 64 runs (160 atoms): 1,933 to 5,438 s each on 4 vCPUs (AMD EPYC, Intel Xeon).", "r²SCAN relaxation, 127 runs (160 atoms): 93 to 488 s each on 16 vCPUs (AMD EPYC, Intel Xeon).", "HSE06 single point, 4 runs (160 atoms): 426 to 916 s each on 16 vCPUs (AMD EPYC, Intel Xeon)."]}